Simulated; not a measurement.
{"formula": "Cs3LaBr6", "space_group": "C2/c", "property": "surface energy and band edges", "of": {"face": "(0 0 1)", "termination": "half a plane of La, with Br at 0.41 Å beneath it as cut"}, "method": {"name": "r²SCAN+rVV10 on a slab", "program": "dft"}, "notes": ["The cut leaves half of one plane on each side, and a face that ends in a whole plane can have very different values.", "The cut breaks 9.8 Cs–Br (3.66 to 4.11 Å) and 2.5 La–Br (2.94 to 2.95 Å) bonds per nm², for the two new faces together.", "The slab is bare and stoichiometric. A learned potential (PET-OMat) chose its cut and starting positions, from which r²SCAN+rVV10 relaxed it, with its middle held.", "The remaining notes are on the crystal's structure and ground state.", "The gap of a halide in r²SCAN+rVV10 is typically 25 to 35% too narrow, by our tests."], "caution": "Some of these results are doubtful; see the notes after them.", "values": {"surface_energy_J_per_m2": null, "ionisation_energy_eV": null, "electron_affinity_eV": null}, "structure": {"cell": {"a": 28.416, "b": 8.59, "c": 13.624, "beta": 98.93}, "sites": [["Cs", "8f", 0.049, 0.2054, 0.9221], ["Cs", "8f", 0.1565, 0.1835, 0.6449], ["Cs", "8f", 0.159, 0.3238, 0.2961], ["La", "4c", 0.25, 0.25, 0], ["La", "4e", 0, 0.2985, 0.25], ["Br", "8f", 0.058, 0.2597, 0.4433], ["Br", "8f", 0.0606, 0.0561, 0.1798], ["Br", "8f", 0.0599, 0.444, 0.6991], ["Br", "8f", 0.1725, 0.038, 0.9171], ["Br", "8f", 0.17, 0.4511, 0.0308], ["Br", "8f", 0.2495, 0.1085, 0.197]], "relaxed_in": "r²SCAN+rVV10", "starting_structure": "a calculated one from the Materials Project", "slab": {"atoms": 160, "thickness_A": 26.9, "surface_cell": {"a": 14.84, "b": 17.18, "gamma": 106.8}}}, "ground_state": {"method": "r²SCAN+rVV10", "program": "dft", "energy_above_hull_meV_per_atom": 16, "magnetic_order": "none"}, "notes_on_the_results": {"notes": ["Those differ slightly, which adds to the error of any difference between the runs, and can by itself fail a check.", "More than 3.5 Å below the face, neighbouring atoms move 0.7 Å against each other as the slab relaxes, so it may no longer be a piece of this crystal. So its figures are unreliable, and none is given as a value.", "The remaining notes are on the crystal's structure and ground state.", "Another structure of this formula, one built by analogy with a form of Cs₃LaI₆, in space group P4_2/m, lies 5 meV per atom below the crystal."], "on_the_method": {"known_error": "None applies, since it gives no value."}}, "run_times": {"this_property": ["The learned potential PET-OMat, first guess at the structure, which DFT may not use (40 atoms): 13 s on 4 vCPUs (Intel Xeon).", "The learned potential PET-OMat, screening and relaxations of candidate slabs, 3 runs (at most 128 atoms): from 1.9 min (1 face) to 9.0 min (16 faces) on 16 vCPUs (Intel Xeon), summing to 13 min.", "r²SCAN+rVV10 relaxation in a fixed cell, 7 runs (cell with vacuum): from 47 s (40 atoms, 4 k-points, 5 steps) to 4.5 min (160 atoms, 2 k-points, 9 steps) on 16 vCPUs (AMD EPYC), summing to 15 min.", "r²SCAN+rVV10 single point, 19 runs: from 12 s (40 atoms, 12 k-points) to 8.9 min (80 atoms, 28 k-points, cell with vacuum) on 16 vCPUs, summing to 36 min.", "r²SCAN+rVV10 single point with band energies, 5 runs: from 12 s (40 atoms, 6 k-points, bands at 1 k-point) to 6.5 min (160 atoms, 4 k-points, bands at 14 k-points, cell with vacuum) on 16 vCPUs (AMD EPYC), summing to 13 min.", "HSE06 single point (40 atoms, 4 k-points): 21 s on 32 vCPUs (AMD EPYC).", "HSE06 single point (40 atoms, 2 k-points, cell with vacuum): 45 s on 16 vCPUs (AMD EPYC).", "r²SCAN+rVV10 single point (80 atoms, 6 k-points, cell with vacuum): 13 min on 16 vCPUs (AMD EPYC).", "r²SCAN+rVV10 single point (80 atoms, 28 k-points, cell with vacuum): 12 min on 32 vCPUs (AMD EPYC).", "Together these used 31 vCPU-hours.", "These runs were for 7 cuts of its faces together."]}}